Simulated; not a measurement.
{"formula": "Sc4Pt5Zn", "space_group": "P4/mmm", "property": "Bader charges", "method": {"name": "r²SCAN, with Bader's analysis of the density", "program": "our DFT code", "known_error": "In our tests on over 100 crystals, our DFT code's and VASP's mean charges of an element differed by 0.01 e in the median, and by about 0.3 e at most, in perchlorates, where our DFT code's match a calculation with all the electrons."}, "notes": ["Sites are numbered by element in the order of the structure's list, and are given only where an element's atoms differ by 0.05 e or more.", "A Bader charge is not an oxidation state: in a salt it's usually smaller, and in an alloy it also counts how the atoms share the space.", "Our own script averages the atoms' charges, and gives any maximum of the density on a bond between two like atoms of a non-metal or metalloid to those atoms.", "Electrons between the atoms, as in an electride, count as an atom's unless the density has a maximum there.", "The values leave out spin–orbit coupling."], "structure": {"cell": {"a": 3.276, "c": 15.845}, "sites": [["Sc", "2g", 0, 0, 0.1052], ["Sc", "2g", 0, 0, 0.3136], ["Pt", "1c", 0.5, 0.5, 0], ["Pt", "2h", 0.5, 0.5, 0.2099], ["Pt", "2h", 0.5, 0.5, 0.411], ["Zn", "1b", 0, 0, 0.5]], "relaxed_in": "r²SCAN", "starting_structure": "a calculated one from the Alexandria database"}, "values": {"mean_charges_e": {"Sc": 1.69, "Pt": -1.46, "Zn": 0.55}, "charges_of_unlike_sites_e": {"Pt1": -1.66, "Pt2": -1.64, "Pt3": -1.18}, "mean_basin_volumes_Å3": {"Sc": 9.9, "Pt": 23.8, "Zn": 11.2}}, "ground_state": {"method": "r²SCAN", "program": "our DFT code", "energy_above_hull_meV_per_atom": 25, "magnetic_order": "none"}, "run_times": {"this_property": ["Our DFT code, r²SCAN single point with Bader charges (10 atoms, 512 k-points): 26 s on 4 vCPUs (AMD EPYC)."]}}